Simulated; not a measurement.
{"formula": "RbMgBO3", "space_group": "P2_13", "property": "Seebeck coefficient against doping and temperature", "of": {"carriers": "holes"}, "method": {"name": "Boltzmann equation at a constant relaxation time, on r²SCAN's bands with spin–orbit coupling", "program": "The DFT code and BoltzTraP2 26.3.1", "known_error": "In our only tests with gaps over 1 eV in r²SCAN, on three oxides and TiCoSb, whose gaps reach 2.2 eV, it fell short of all 14 measured coefficients, typically by a third."}, "notes": ["BoltzTraP2 interpolated the bands from 67 k-points that symmetry leaves distinct, and misses further points near the edges by about 2 meV.", "Each mass is that of one parabolic band with as many holes and the same conductivity or Seebeck coefficient.", "While one sign of carrier conducts, the coefficient depends on how the relaxation time changes with energy, and not on its length. The second set of values has scattering in proportion to the density of states, which in doped crystals missed measurements by more, nearly always falling short, and sometimes had the wrong sign.", "Doping only moves the Fermi level in the static crystal's bands, which is crude at 10²¹ per cm³. Phonon drag and polarons are left out, and whether the crystal can be so doped or so heated isn't calculated.", "The remaining notes are on the crystal's structure and ground state.", "The gap in r²SCAN is typically 20 to 30% too narrow, by our tests."], "caution": "Some of these results are doubtful; see the notes after them.", "structure": {"cell": {"a": 6.936}, "sites": [["Rb", "4a", 0.1079, 0.1079, 0.1079], ["Mg", "4a", 0.39, 0.39, 0.39], ["B", "4a", 0.8531, 0.8531, 0.8531], ["O", "12b", 0.0002, 0.347, 0.7797]], "relaxed_in": "r²SCAN", "starting_structure": "a calculated one from the Materials Project"}, "values": {"net_doping_per_cm3": [1e+18, 1e+19, 1e+20, 1e+21], "seebeck_coefficient_microvolt_per_K": {"300 K": [793, 595, 396, 192], "600 K": [814, 615, 416, 213], "900 K": [829, 631, 432, 230]}, "seebeck_coefficient_with_scattering_by_density_of_states_microvolt_per_K": {"300 K": [803, 604, 405, 199], "600 K": [823, 624, 426, 223], "900 K": [843, 644, 446, 245]}, "conductivity_over_relaxation_time_1e18_per_ohm_m_s": {"300 K": [0.0046, 0.046, 0.46, 4.5], "600 K": [0.0036, 0.036, 0.36, 3.4], "900 K": [0.0028, 0.028, 0.28, 2.7]}, "fermi_level_below_the_valence_band_top_eV": {"300 K": [-0.2, -0.14, -0.08, -0.01], "600 K": [-0.42, -0.3, -0.18, -0.05], "900 K": [-0.66, -0.48, -0.3, -0.11]}, "conductivity_mass_in_electron_masses": {"300 K": [6.2, 6.2, 6.2, 6.3], "600 K": [7.8, 7.8, 7.9, 8.2], "900 K": [10, 10, 10, 11]}, "seebeck_mass_in_electron_masses": {"300 K": [10, 10, 10, 9.0], "600 K": [6.0, 6.0, 5.9, 5.4], "900 K": [4.5, 4.5, 4.4, 4.1]}, "highest_power_factor_over_relaxation_time_1e10_W_per_m_K2_s": {"300 K": 17, "600 K": 16, "900 K": 14}, "doping_at_that_power_factor_per_cm3": {"300 K": 1e+21, "600 K": 1e+21, "900 K": 1e+21}, "seebeck_coefficient_at_that_power_factor_microvolt_per_K": {"300 K": 192, "600 K": 213, "900 K": 230}, "gap_of_these_bands_eV": 5.13}, "ground_state": {"method": "r²SCAN", "program": "dft", "energy_above_hull_meV_per_atom": 0, "magnetic_order": "none"}, "notes_on_the_results": {"notes": ["The holes are so heavy that they may hop rather than move in bands, which the calculation assumes.", "The bands have a gap of 5.13 eV, against a gap of 5.13 eV without spin–orbit coupling.", "Within 0.3 eV of their top, the valence bands have maxima at a point near k = (0.23, 0.23, 0) (one valley, in one spin–orbit branch), at X (one valley, in one spin–orbit branch, 0.01 eV lower), at X (3 valleys, 0.03 eV lower), at R (one valley, in one spin–orbit branch, 0.17 eV lower) and further off at other points. Here k is in the reciprocal axes of the conventional cell. Valleys with a barrier of under 15 meV between them count as one. Where the coupling parts the spins, a valley that is named for a point may lie beside it.", "The highest power factor is sought among the dopings of 10¹⁷ to 10²¹ per cm³ that give the coefficient the carriers' own sign, and leave the Fermi level within 0.5 eV of the gap. At 300, 600 and 900 K it is still rising at one of those limits."]}, "run_times": {"this_property": ["r²SCAN+SOC single point with band energies, 3 runs (24 atoms, 32 k-points): from 25 s (bands at 11 k-points) to 79 s (bands at 68 k-points) on 16 vCPUs (Intel Xeon), summing to 2.2 min.", "BoltzTraP2, band interpolation and Boltzmann transport (24 atoms, 38 bands, 67 irreducible k-points): 5 s on 4 vCPUs (AMD EPYC).", "BoltzTraP2, band interpolation and search for valleys (24 atoms, 38 bands, 67 irreducible k-points): 1 s on 4 vCPUs (AMD EPYC).", "Together these used 35 vCPU-minutes."]}}